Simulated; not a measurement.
{"material": "ZrRu₂ on diamond(111)", "family": "contacts to diamond", "design": {"semiconductor": "diamond", "face": "(111)", "contact": "ZrRu2", "termination": null}, "name": "ZrRu₂ on diamond(111)", "semiconductor": "diamond", "semiconductor_face": "(111)", "contact": "ZrRu2", "contact_structure": "relaxed from COD 1539261", "contact_space_group": "P6_3/mmc", "spin": "none, so any magnetic order is left out", "terminating_element": null, "segregated_element": null, "method": "Periodic cells of alternating semiconductor and contact, each with two interfaces and its own orientation of the contact, which takes the strain. The learned potential PET-MAD chose each cell's endings and arrangement. Our DFT code then relaxed all but the semiconductor's middle in r²SCAN (PAW, 480 eV). A barrier joins r²SCAN's Fermi level to the bulk's HSE06 band edges through the electrostatic potential in that middle, with spin–orbit coupling in the valence edge. It and the interface energy are means of the cell's two interfaces. The interface energy is against the bulk semiconductor and the strained contact, whose strain energy is the learned potential's, at the chemical potentials given, which are in the middle of any range that is left free, and against the pure element for any added atoms. That with no reservoir has each cell at the potentials that favour it least, of those that the two crystals allow. A relaxation has settled once its forces are under 0.12 eV/Å and the next step promises under 0.03 eV, or once they are under 0.35 eV/Å and two steps have gained under 0.03 eV.", "check_against_measurements": {"summary": "This method failed its comparison with measurements on such contacts. Against published hole barriers of 38 contacts on bare or terminated diamond, it was 0.62 eV off (root mean square), and 0.31 eV too high on average. The difference between two contacts or terminations was 0.66 eV off, which ties with the 0.67 eV of predicting none. Compounds and interface energies are unchecked. That comparison came before terminated faces were made to keep their order, and a rerun of most of those cases was no better. The calculated gap is 5.30 eV, against a measured 5.47 (as quoted by Baumann and Nemanich, Journal of Applied Physics 83, 2072, 1998). So these values are this method's, and aren't known to be a real contact's.", "properties": {}}, "notes": ["with one cell, the barrier is that of the arrangement found, and another search could give a different one", "every interface is clean and at 0 K; the search lets the outer 3 to 4 Å of each crystal mix, which for a reactive metal can take up most or all of the contact, as that may be only 11 Å thick", "the search is short and can miss the lowest arrangement, and the barriers have no image lowering or band bending", "the k-mesh is shifted to leave out the zone's centre, so states at a band's very edge aren't sampled; a negative barrier means that the Fermi level lies in the band, and its size is rough", "VASP supplied the band edges' small steps from the k-mesh to the true extrema, and the spin–orbit shift"], "electron_barrier_eV": 3.94, "hole_barrier_eV": 1.35, "hse06_band_gap_eV": 5.3, "interface_energy_J_per_m2": 2.96, "interface_energy_with_no_reservoir_J_per_m2": 3.29, "values_are": "means over the cells", "cells_without_a_result": 0, "barrier_standard_error_eV": 0.14, "barrier_standard_error_is": "from the 0.14 eV by which such a contact's cells usually scatter", "chemical_potentials_against_the_elements_eV": {"C": 0.0, "Zr": -0.61, "Ru": -0.3}, "cells": [{"contact_face": "(0001)", "contact_strains_percent": [-2.0, -2.0], "area_angstrom2": 22.0, "formula": "C72Ru17Zr10", "electron_barrier_eV": 3.94, "hole_barrier_eV": 1.35, "interface_energy_J_per_m2": 2.96, "k_mesh": [6, 6, 1], "largest_force_eV_per_angstrom": 0.249, "relaxation_settled": true, "thickest_mixed_layer_angstrom": 0.0, "contact_atoms": 27, "contact_atoms_over_3.6_angstrom_from_the_semiconductors": 21, "structure_from_the_learned_potential": {"lattice_angstrom": [[5.035, 0.0, 0.0], [-2.518, 4.361, 0.0], [-1.267, 2.193, 38.606]], "species": ["Ru", "Ru", "Ru", "Ru", "Zr", "Zr", "C", "C", "C", "C", "C", "C", "C", "C", "C", "C", "C", "C", "C", "C", "C", "C", "C", "C", "C", "C", "C", "C", "C", "C", "C", "C", "C", "C", "C", "C", "C", "C", "C", "C", "C", "C", "C", "C", "C", "C", "C", "C", "C", "C", "C", "C", "C", "C", "C", "C", "C", "C", "C", "C", "C", "C", "C", "C", "C", "C", "C", "C", "C", "C", "C", "C", "C", "C", "C", "C", "C", "C", "Zr", "Zr", "Ru", "Ru", "Ru", "Ru", "Zr", "Ru", "Zr", "Ru", "Ru", "Ru", "Zr", "Ru", "Zr", "Ru", "Ru", "Ru", "Zr", "Ru", "Zr"], "cartesian_positions_angstrom": [[-0.019, 1.456, -12.787], [-1.253, 3.608, -12.778], [2.534, 1.466, -12.782], [1.257, 0.724, -10.696], [1.258, 3.637, -10.522], [-1.26, 2.182, -10.26], [1.257, 0.726, -8.515], [3.777, 0.715, -8.454], [2.506, 2.914, -8.455], [0.008, 2.911, -8.454], [1.257, 3.632, -7.995], [2.507, 1.446, -7.983], [0.01, 1.445, -7.98], [-1.26, 3.643, -7.981], [-1.259, 3.634, -6.415], [2.517, 1.451, -6.415], [0.0, 1.45, -6.414], [1.258, 3.63, -6.41], [-1.26, 2.176, -5.909], [0.001, 4.356, -5.906], [1.259, 2.178, -5.906], [5.033, -0.004, -5.905], [3.776, 2.18, -4.367], [0.0, 4.357, -4.361], [1.258, 2.176, -4.362], [-0.002, -0.004, -4.362], [1.26, 0.724, -3.85], [0.0, 2.903, -3.847], [3.777, 0.724, -3.849], [2.518, 2.908, -3.848], [1.259, 0.727, -2.313], [0.0, 2.907, -2.313], [3.777, 0.727, -2.313], [2.518, 2.907, -2.313], [2.518, 1.454, -1.799], [1.259, 3.634, -1.799], [0.0, 1.454, -1.799], [-1.259, 3.634, -1.799], [2.518, 1.454, -0.257], [1.259, 3.634, -0.257], [0.0, 1.454, -0.257], [-1.259, 3.634, -0.257], [-1.259, 2.18, 0.257], [-2.518, 4.361, 0.257], [1.259, 2.18, 0.257], [0.0, 4.361, 0.257], [-1.259, 2.18, 1.799], [-2.518, 4.361, 1.799], [1.259, 2.18, 1.799], [0.0, 4.361, 1.799], [0.0, 2.907, 2.313], [1.259, 0.727, 2.313], [2.518, 2.907, 2.313], [3.777, 0.727, 2.313], [0.001, 2.905, 3.847], [1.26, 0.726, 3.848], [2.518, 2.905, 3.849], [3.778, 0.726, 3.846], [-1.257, 3.633, 4.359], [1.259, 3.633, 4.359], [2.52, 1.452, 4.362], [0.001, 1.453, 4.36], [-1.26, 3.629, 5.904], [1.258, 3.63, 5.905], [2.516, 1.45, 5.907], [-0.0, 1.451, 5.904], [2.516, 4.359, 6.408], [-0.001, 4.36, 6.412], [3.778, 2.178, 6.41], [1.256, 2.178, 6.409], [-1.249, 2.182, 7.976], [0.001, 4.35, 7.976], [1.248, 2.186, 7.975], [5.035, -0.004, 7.995], [3.784, 0.72, 8.45], [1.25, 0.721, 8.451], [2.518, 2.911, 8.449], [-0.001, 2.906, 8.502], [2.518, 1.45, 10.256], [5.034, -0.002, 10.515], [-0.004, 2.9, 10.685], [1.276, 2.171, 12.773], [3.754, 2.173, 12.783], [2.516, 0.018, 12.776], [2.515, 4.364, 14.19], [0.001, 2.909, 14.966], [2.514, 1.456, 15.508], [1.289, 3.657, 17.114], [0.001, 1.418, 17.113], [-1.292, 3.653, 17.112], [2.516, 1.459, 18.685], [-0.004, 2.91, 19.302], [2.515, 4.367, 19.913], [2.514, 0.042, 21.489], [1.287, 2.168, 21.49], [3.738, 2.168, 21.494], [2.513, 4.369, 23.089], [-0.005, 2.915, 23.637], [2.51, 1.464, 24.41]]}, "structure_relaxed_in_r2scan": {"lattice_angstrom": [[5.035, 0.0, 0.0], [-2.518, 4.361, 0.0], [-1.268, 2.206, 38.647]], "species": ["Ru", "Ru", "Ru", "Ru", "Zr", "Zr", "C", "C", "C", "C", "C", "C", "C", "C", "C", "C", "C", "C", "C", "C", "C", "C", "C", "C", "C", "C", "C", "C", "C", "C", "C", "C", "C", "C", "C", "C", "C", "C", "C", "C", "C", "C", "C", "C", "C", "C", "C", "C", "C", "C", "C", "C", "C", "C", "C", "C", "C", "C", "C", "C", "C", "C", "C", "C", "C", "C", "C", "C", "C", "C", "C", "C", "C", "C", "C", "C", "C", "C", "Zr", "Zr", "Ru", "Ru", "Ru", "Ru", "Zr", "Ru", "Zr", "Ru", "Ru", "Ru", "Zr", "Ru", "Zr", "Ru", "Ru", "Ru", "Zr", "Ru", "Zr"], "cartesian_positions_angstrom": [[-0.023, 1.441, -12.776], [-1.26, 3.59, -12.764], [2.533, 1.436, -12.769], [1.255, 0.702, -10.68], [1.27, 3.603, -10.63], [-1.254, 2.152, -10.236], [1.262, 0.701, -8.494], [3.776, 0.687, -8.466], [2.508, 2.886, -8.465], [0.013, 2.888, -8.469], [1.258, 3.607, -8.002], [2.508, 1.421, -7.99], [0.011, 1.422, -7.993], [-1.258, 3.619, -7.994], [-1.254, 3.625, -6.423], [2.524, 1.45, -6.421], [0.002, 1.448, -6.422], [1.26, 3.63, -6.416], [-1.256, 2.174, -5.912], [0.001, 4.358, -5.916], [1.263, 2.174, -5.918], [5.041, -0.006, -5.92], [3.777, 2.18, -4.365], [0.007, 4.356, -4.366], [1.262, 2.176, -4.368], [0.002, -0.001, -4.371], [1.263, 0.722, -3.857], [0.002, 2.902, -3.858], [3.78, 0.727, -3.856], [2.518, 2.907, -3.856], [1.259, 0.727, -2.313], [0.0, 2.907, -2.313], [3.777, 0.727, -2.313], [2.518, 2.907, -2.313], [2.518, 1.454, -1.799], [1.259, 3.634, -1.799], [0.0, 1.454, -1.799], [-1.259, 3.634, -1.799], [2.518, 1.454, -0.257], [1.259, 3.634, -0.257], [0.0, 1.454, -0.257], [-1.259, 3.634, -0.257], [-1.259, 2.18, 0.257], [-2.518, 4.361, 0.257], [1.259, 2.18, 0.257], [0.0, 4.361, 0.257], [-1.259, 2.18, 1.799], [-2.518, 4.361, 1.799], [1.259, 2.18, 1.799], [0.0, 4.361, 1.799], [0.0, 2.907, 2.313], [1.259, 0.727, 2.313], [2.518, 2.907, 2.313], [3.777, 0.727, 2.313], [0.005, 2.909, 3.857], [1.265, 0.732, 3.856], [2.522, 2.91, 3.857], [3.78, 0.73, 3.856], [-1.254, 3.638, 4.36], [1.263, 3.637, 4.366], [2.523, 1.457, 4.373], [0.004, 1.455, 4.365], [-1.259, 3.634, 5.909], [1.262, 3.636, 5.917], [2.52, 1.453, 5.919], [-0.001, 1.453, 5.916], [2.522, 4.362, 6.415], [-0.001, 4.359, 6.419], [3.777, 2.183, 6.421], [1.259, 2.181, 6.42], [-1.252, 2.182, 7.993], [-0.006, 4.345, 7.991], [1.245, 2.183, 7.993], [5.031, -0.005, 8.002], [3.784, 0.715, 8.466], [1.241, 0.715, 8.467], [2.513, 2.917, 8.467], [-0.004, 2.904, 8.497], [2.508, 1.452, 10.234], [5.02, 0.001, 10.632], [-0.002, 2.9, 10.678], [1.279, 2.161, 12.761], [3.759, 2.164, 12.77], [2.516, 0.012, 12.767], [2.52, 4.352, 14.178], [0.003, 2.899, 14.975], [2.518, 1.446, 15.539], [1.287, 3.648, 17.13], [-0.004, 1.413, 17.129], [-1.304, 3.653, 17.122], [2.513, 1.45, 18.696], [-0.006, 2.904, 19.321], [2.512, 4.358, 19.945], [2.511, 0.033, 21.514], [1.294, 2.154, 21.514], [3.738, 2.159, 21.514], [2.506, 4.362, 23.102], [-0.013, 2.909, 23.668], [2.505, 1.455, 24.465]]}}], "notes_on_the_results": {"notes": ["the search could add or remove atoms at the chemical potentials given, as if from a reservoir, and the interface energy includes what that gained; had the two crystals been their only source, with pure elements left over, the same cells would give 3.29 J/m², or less if those elements reacted in turn"]}, "run_times": ["structure search with the learned potential PET-MAD (99 atoms): 847 s on 16 vCPUs (Intel Xeon).", "r²SCAN relaxation in our DFT code (99 atoms): 405 s on 16 vCPUs (Intel Xeon).", "r²SCAN single point in our DFT code (99 atoms): 232 s on 16 vCPUs (AMD EPYC)."]}